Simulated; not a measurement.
{"formula": "Mn2Se3", "space_group": "C2/m", "property": "plasma frequency and Fermi velocity", "method": {"name": "r²SCAN", "program": "The DFT code and BoltzTraP2 26.3.1", "known_error": "In our tests on 28 metals, its plasma frequencies missed the measured ones by 13% in the median and were mostly too high, most of all in the magnets Fe and FeSn, at 1.7 and 2.6 times the measured."}, "notes": ["BoltzTraP2 interpolated the bands from 1957 irreducible k-points. The sums over the Fermi surface are at 300 K, without spin–orbit coupling. The plasma frequency is Drude's, unscreened. All electrons are taken to have one mean free path λ, which isn't calculated. Correlations that make electrons heavier are left out.", "These are the figures of the magnetic order that is given, and can change much with that order.", "The remaining notes are on the crystal's structure and ground state.", "Without a U, r²SCAN can turn an insulating sulfide or selenide with moments into a metal, as r²SCAN did GaV₄S₈ in our tests, though most such metals had no gap in HSE06 either.", "r²SCAN can give a metal moments that are too large, or that the real one lacks, and can choose the wrong order.", "r²SCAN's large moments on Mn made several metals' volumes over 5% too large in our tests."], "structure": {"cell": {"a": 6.409, "b": 11.076, "c": 6.491, "beta": 110.16}, "sites": [["Mn", "2a", 0, 0, 0], ["Mn", "2d", 0, 0.5, 0.5], ["Mn", "4g", 0, 0.3404, 0], ["Se", "4i", 0.2589, 0, 0.7425], ["Se", "8j", 0.2502, 0.3384, 0.7721]], "relaxed_in": "r²SCAN", "starting_structure": "a calculated one from the Alexandria database"}, "values": {"plasma_frequency_eV": 2.46, "rms_fermi_velocity_1e5_m_per_s": 4.42, "resistivity_times_mean_free_path_1e-16_ohm_m2": 39.9, "lowest_plasma_frequency_eV": 2.02, "highest_plasma_frequency_eV": 2.79, "resistivity_times_mean_free_path_along_best_axis_1e-16_ohm_m2": 32.7, "resistivity_times_mean_free_path_along_worst_axis_1e-16_ohm_m2": 53.0, "spin_polarisation_of_current_percent": 100}, "ground_state": {"method": "r²SCAN", "program": "dft", "energy_above_hull_meV_per_atom": 6, "magnetic_order": "ferromagnetic"}, "notes_on_the_results": {"notes": ["The plasma frequency is 2.79 eV at 6° from [101], 2.50 along b and 2.02 at 7° from [10−1], with a root mean square of 2.46.", "The resistivity times λ is 32.7 × 10⁻¹⁶ Ω m² at 4° from [101], 38.8 along b and 53.0 at 5° from [10−1], with a harmonic mean of 39.9.", "The mean plasma frequency is 2.46 eV for the majority spin and 0.00 eV for the minority spin, which add in squares. In these sums the two spins have 0.26 and 0.00 states per eV and atom. With one relaxation time, the current's spin polarisation is 100%, in favour of the majority spin."]}, "run_times": {"this_property": ["r²SCAN single point with band energies, 11 runs (10 atoms, 448 k-points, spin-polarised): from 37 s (bands at 353 k-points) to 70 s (bands at 281 k-points) on 16 vCPUs, summing to 8.8 min.", "BoltzTraP2, band interpolation and Boltzmann transport, 4 runs (10 atoms, 8 bands): from 5 s (107 irreducible k-points) to 24 s (1,957 irreducible k-points) on 4 vCPUs (AMD EPYC), summing to 42 s.", "Together these used 2.4 vCPU-hours."]}}